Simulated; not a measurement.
{"formula": "Sr2ScAg3Sb4", "space_group": "P-4m2", "property": "optical response and colour of a metal", "method": {"name": "r²SCAN+rVV10", "program": "dft", "known_error": "In our tests on 21 metals, its reflectance near 633 nm missed the measured one by 4 percentage points in the median, but by 19 to 28 in copper, TiN and AuAl₂, and in an earlier test by 38 in VN."}, "notes": ["The spectrum is that of independent particles, without local fields or spin–orbit coupling. The free electrons' damping isn't calculated, but taken as 0.1 eV. The transitions between bands are smeared by 0.1 eV, and their lifetimes, which would smooth peaks and dips, are left out.", "A reflectance is a flat surface's at normal incidence, and the colour is that of its mirror reflection in daylight. They and ε are means over polarisations. The film is free-standing and has that mean ε, and the sunlight is AM1.5G. The sphere is far smaller than the wavelength, and a value for a range is a mean over photon energy. The dip is the lowest clear local minimum from 390 to 750 nm, and its place is only rough.", "r²SCAN+rVV10 puts the filled d bands of Ag too high, so any transitions from them begin too low, in a true metal by some tenths of an eV.", "The lowest plasmon is taken as the first energy at which ε₁ rises through zero with an ε₂ under 2, or under 5 if that zero is sharp. The strongest peak of energy loss can lie far higher. Over 8 eV ε₁ often grazes zero, so the plasmon can be many eV wide, and another zero could have counted. Its energy hasn't been tested against measurement."], "structure": {"cell": {"a": 4.776, "c": 11.686}, "sites": [["Sr", "2g", 0, 0.5, 0.2735], ["Sc", "1a", 0, 0, 0], ["Ag", "1b", 0.5, 0.5, 0], ["Ag", "2g", 0, 0.5, 0.6314], ["Sb", "1c", 0.5, 0.5, 0.5], ["Sb", "1d", 0, 0, 0.5], ["Sb", "2g", 0, 0.5, 0.8622]], "relaxed_in": "r²SCAN+rVV10", "starting_structure": "a calculated one from the Alexandria database"}, "values": {"unscreened_plasma_energy_of_free_electrons_eV": 4.21, "least_unscreened_plasma_energy_over_polarisations_eV": 0.74, "polarisation_of_plasmon_and_onset": "across c", "lowest_plasmon_eV": 11.96, "interband_onset_eV": null, "reflectance_percent": {"450 nm": 43, "550 nm": 38, "633 nm": 35, "650 nm": 34}, "permittivity_at_633_nm": {"ε1": 9.0, "ε2": 11}, "dip_in_reflectance": {"wavelength_nm": 660, "reflectance_percent": 34}, "interband_ε2": {"0.5 eV": 12, "0.75 eV": 4.9, "1 eV": 4.5, "1.25 eV": 5.4, "1.5 eV": 7.0, "2 eV": 11, "3 eV": 13, "5 eV": 6.1}, "colour_CIELAB": {"L*": 68, "a*": 1, "b*": -5, "C*": 6}, "sunlight_absorbed_by_an_opaque_piece_percent": 52, "daylight_through_a_10_nm_film_percent": 36, "width_of_hyperbolic_range_eV": 0.86, "absorption_of_a_small_sphere_in_water_um2_per_um3": {"400 to 700 nm": 14, "700 to 1350 nm": 11}, "mean_interband_ε2_from_800_to_2500_nm": 6.0}, "ground_state": {"method": "r²SCAN+rVV10", "program": "dft", "energy_above_hull_meV_per_atom": 133, "magnetic_order": "none"}, "notes_on_the_results": {"notes": ["The free electrons' plasma energy is 4.21 eV (5.1 across c and 0.7 along c). The plasmon is given for light polarised across c, where the crystal conducts best. That polarisation's ε₁ first rises through zero at 1.70 eV, but with an ε₂ of 6.0 that is too damped to count as a plasmon. The lowest zero that is sharp, or has little loss, is the plasmon at 11.96 eV.", "Up to 8 eV, the mean ε₂ of the transitions between bands has a local peak of 14 at 2.8 eV. For light polarised across c, the ε₂ of the transitions between bands is already over 1 at 0.3 eV, the lowest energy that is looked at, so no onset is given. A clear window, in which it stays under 1 just above the plasmon, is looked for only where the plasmon lies under 5 eV.", "At 633 nm, by axis, ε is 3.9 + 6.2i across c and 19 + 19i along c. Depending on the polarisation, it reflects 27% across c and 49% along c, a contrast of 22 points.", "Between 0.5 and 5 eV, a small sphere of it in water absorbs with its most prominent peak at 1.63 eV, where its cross-section for each volume is 17 μm² per μm³ and ε is −1.2 + 6.3i for the polarisation that absorbs most. By 5 eV that cross-section has risen further, to 86. The sphere's plasmon needs ε₁ near −3.5 and a small ε₂.", "From 0.44 eV to 1.30 eV the crystal is hyperbolic: ε₁ is negative for one polarisation and positive for another, and in both larger in size than ε₂. The loss matters least at 0.76 eV, where ε is −43 + 12i across c and 14 + 2.6i along c. Its lower end is set by the positive ε₁, and just beyond it ε is 8.1 + 8.3i along c. Its upper end is set by the negative ε₁, and just beyond it ε is −6.2 + 6.2i across c."]}, "run_times": {"this_property": ["r²SCAN+rVV10 single point with independent-particle optics (10 atoms, 256 k-points, 128-point k-mesh for the optics, 164 bands, k·p interpolation between the k-points): 3.3 min on 4 vCPUs (Intel Xeon)."]}}